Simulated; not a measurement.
{"fragment": "SiCl4", "formula": "SiCl4", "covered_by": "Si*, 18 in the cell, or 15.6 a nm²", "face": "NiSi₂(111)", "about": "Part of a network of reactions for the thermal atomic layer deposition of NiSi2 on itself. The slab was cut from the crystal at rev-vdW-DF2's lattice (a = 5.437 Å), and is 10.9 Å thick, with its lowest 50% of atoms held and Si outermost. In rev-vdW-DF2 it had the lowest surface energy of 18 endings of 9 low-index faces that aren't polar, each in its smallest cell, at chemical potentials midway between those of the film's equilibria with its two neighbouring solids. In rev-vdW-DF2's tests of this slab with Cl, CO and an adatom, a finer k-mesh than the energies' moved an energy of adsorption by up to 0.02 eV (2.5%), a wider cell (where the site was the same) by 0.009 eV (1.1%), and more held layers by 0.01 eV (1.2%), where the percentages are of those energies' mean size.", "method": "Plane-wave PAW DFT in our DFT code. rev-vdW-DF2 made the structures and vibrations, from starts that learned potentials proposed, and r²SCAN+rVV10, optB88-vdW and RPBE are single points on those structures. optB88-vdW is close kin to rev-vdW-DF2, so their agreement shows little. RPBE has no dispersion, so it binds large fragments too weakly, to the slab and to each other. A star marks what is adsorbed. Energies are electronic, with no zero-point energy unless they say so. PET-MAD ran with D3 dispersion. The slab is Ni36Si72, with its lowest 54 atoms held, in a cell of 1.15 nm² by 32.5 Å, with a dipole correction. Its k-mesh is 2×2 shifted for structures and 3×3 shifted for energies, which are extrapolated from a Gaussian smearing of 0.2 eV. Each energy had a search for lower electronic states. rev-vdW-DF2's also tested for a magnet, and the other methods have spin only where it found one. In a bond or a structure the slab's atoms are marked (s) and the layer's (l), and z is from the slab's highest atom under the layer alone. Atoms count as bonded within 1.22 times the sum of their covalent radii plus 0.1 Å, and hollows of different stacking aren't told apart. Wavenumbers are with the slab held still, so by the reduced mass the stretch of a bond to one of its atoms is too low, by up to about half where that atom is much the lighter. The layer is held still too, so the stretch of a heavy atom's bond to one of its light atoms can be several times too low. The layer serves as the surface. Its atoms stay near their places in the lowest arrangement found in which all touch the slab, and none of the slab's moves by over about 1.8 Å. Each energy is taken against that layer alone. Whatever the equation names is added to the whole layer. Whether such a layer would form, or last at a process's temperature, isn't tested here.", "the_layer_alone_in_rev-vdW-DF2": {"copies_by_their_bonds": {"Si to 1 Ni and 3 Si": 9, "Si to 1 Si": 9}, "contacts_of_bonding_length_between_copies": {"Si–Si": 27}}, "known_errors": ["Against 9 binding energies of H, O and small molecules on Ru, Rh and Ir, derived from measurements, the mean absolute error was 0.33 eV (29% of the mean size) in rev-vdW-DF2, 0.49 (43%) in r²SCAN+rVV10, 0.33 (29%) in optB88-vdW and 0.29 (25%) in RPBE. In rev-vdW-DF2, all of them were too strong. RPBE's error is mostly that of NH₃ and two alkanes, which it binds too weakly or not at all. In rev-vdW-DF2, 7 differences between them of over 0.2 eV (0.61 on average) were 25% off, and 100% had the right sign. So rev-vdW-DF2 missed our pass mark (0.2 eV and 25%, with differences under 50% off and 85% right in sign). Trends between faces are barely tested. No measured case had a halogen, a precursor or a large ligand, or was on Mo or a compound.", "That check is of clean faces. Among spectators only two values were checked, water's binding among O on Ru and CO's barrier to burning among O on Rh (with 0.44 of a layer, against the measured 0.5), and the mean absolute error was 0.18 eV (20% of the mean size) in rev-vdW-DF2, 0.33 (37%) in r²SCAN+rVV10, 0.18 (21%) in optB88-vdW and 0.27 (30%) in RPBE. These are too few for a pass.", "A lower arrangement may exist. A fragment that is no step's reactant has seldom had such a start.", "Of 161 random states and tops on covered faces, a search twice as long from another seed found one lower by over 0.1 eV for 29 (18%), by 1.12 eV at most, and only a higher one for 25. It found one for 1 of the 2 that had none.", "In 14 random cases with no spin in the narrower cells, VASP's r²SCAN+rVV10 gave the saddles' heights over their two ends within 0.008 eV of this program's on average (1.0% of their mean size), and 0.04 eV at worst."], "search": "The learned potential PET-MAD relaxed 112 starts, and then 96 changes to the lowest. The starts brought the free molecule down onto the layer, so a lower form may lie behind a barrier. Another learned potential relaxed the lowest again, with more starts. DFT relaxed 5 of the proposed structures.", "reaction": "SiCl4(g) → SiCl4*", "its_energy_eV": {"covered": {"rev-vdW-DF2": -0.36, "r²SCAN+rVV10": -0.37, "optB88-vdW": -0.46, "RPBE": 0.24, "range": "0.70 eV, 196% of their mean size (0.10 eV without RPBE)", "signs": "differ, but only by RPBE's"}, "clean": {"rev-vdW-DF2": -0.4, "r²SCAN+rVV10": -0.42, "optB88-vdW": -0.52, "RPBE": 0.23}}, "rise_from_the_clean_face_eV": {"rev-vdW-DF2": 0.05, "r²SCAN+rVV10": 0.05, "optB88-vdW": 0.05, "RPBE": 0.01, "range": "0.04 eV, of values near zero (0.00 eV without RPBE)", "signs": "too near zero to tell"}, "in_rev-vdW-DF2": {"bonded": "no bond to the slab", "bonded_on_the_clean_face": "no bond to the slab", "bonds_to_the_slab_Å": "none, and the nearest contact is 3.82 Å", "own_bonds_Å": {"Cl1–Si2": 2.04, "Si2–Cl3": 2.03, "Si2–Cl4": 2.04, "Si2–Cl5": 2.04}, "bader_charge_e": -0.05, "bader_charges_e": {"Cl1": -0.73, "Si2": 2.86, "Cl3": -0.71, "Cl4": -0.73, "Cl5": -0.73}, "work_function_eV": {"the_layer_alone": 4.77, "with_it": 4.64}, "wavenumbers_cm-1": "11 12 14 32 33 33 139 139 202 206 206 393 577 578 593", "structure_Å": "Cl1 0.00 0.00 5.85; Si2 -1.66 -0.97 6.53; Cl3 -1.66 -0.97 8.56; Cl4 -3.33 -0.02 5.85; Cl5 -1.65 -2.89 5.85"}, "run_times": ["a search for a fragment's layers with the learned potential PET-MAD (129 atoms): 3,088 s on 16 vCPUs (AMD EPYC).", "anneals by molecular dynamics, and relaxations with a learned potential, and not DFT (126 atoms): 99 s on one shared H100.", "relaxations with a learned potential, and not DFT, 2 runs (126 to 131 atoms): 1 to 13 s each on one shared H100.", "rev-vdW-DF2 relaxation of a slab in our DFT code, 6 runs (126 to 131 atoms): 89 to 577 s each on 16 vCPUs (AMD EPYC, Intel Xeon).", "rev-vdW-DF2 single point on a slab in our DFT code, with a search for lower electronic states, 4 runs (126 to 131 atoms): 61 to 1,020 s each on 16 vCPUs (AMD EPYC, Intel Xeon).", "a search for a fragment's poses with the learned potential PET-MAD (131 atoms): 604 s on 16 vCPUs (AMD EPYC).", "r²SCAN+rVV10 single point on a slab in our DFT code, with a search for lower electronic states, 2 runs (126 to 131 atoms): 257 to 789 s each on 16 vCPUs (AMD EPYC, Intel Xeon).", "optB88-vdW single point on a slab in our DFT code, with a search for lower electronic states, 2 runs (126 to 131 atoms): 126 to 178 s each on 16 vCPUs (AMD EPYC, Intel Xeon).", "RPBE single point on a slab in our DFT code, with a search for lower electronic states, 2 runs (126 to 131 atoms): 45 to 124 s each on 16 vCPUs (AMD EPYC, Intel Xeon).", "rev-vdW-DF2 force constants of an adsorbate by finite differences in our DFT code (131 atoms): 1,637 s on 16 vCPUs (Intel Xeon)."]}